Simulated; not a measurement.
{"formula": "ScInO3", "space_group": "R-3", "property": "electric field gradients and quadrupole couplings", "method": {"name": "r²SCAN", "program": "dft", "known_error": "In our tests on 74 crystals, 83 quadrupole couplings of various elements lay typically 10% from the measured ones, and within 25% four times in five, though small ones can be far off."}, "notes": ["The gradients are for atoms at rest. Vzz is the tensor's principal value of largest size. A coupling is the size of eQVzz/h, for the isotope's tabulated quadrupole moment Q (Stone, IAEA, INDC(NDS)-0833, 2021).", "Spin–orbit coupling is left out, which can move the gradients at and beside In. In our tests it moved some heavy elements' by next to nothing, and Bi's in Bi₂Se₃ by over half.", "The remaining notes are on the crystal's structure and ground state.", "The gap in r²SCAN is typically 20 to 30% too narrow, by our tests."], "caution": "Some of these results are doubtful; see the notes after them.", "values": {"sites": {"Sc": {"Vzz_1e21_V_per_m2": 1.97, "asymmetry": 0.0, "isotope": "45Sc", "quadrupole_coupling_size_MHz": 10.5, "highest_NQR_line_MHz": 2.25}, "In": {"Vzz_1e21_V_per_m2": 4.16, "asymmetry": 0.0, "Vzz_axis": "along c", "isotope": "115In", "quadrupole_coupling_size_MHz": 77.6, "highest_NQR_line_MHz": 12.9}, "O": {"Vzz_1e21_V_per_m2": -4.05, "asymmetry": 0.81, "isotope": "17O", "quadrupole_coupling_size_MHz": 2.51, "highest_NQR_line_MHz": 0.684}}}, "structure": {"cell": {"a": 5.418, "c": 14.408}, "sites": [["Sc", "6c", 0, 0, 0.1455], ["In", "6c", 0, 0, 0.3579], ["O", "18f", 0.0082, 0.3029, 0.7519]], "relaxed_in": "r²SCAN", "starting_structure": "a calculated one from the Open Quantum Materials Database"}, "ground_state": {"method": "r²SCAN", "program": "dft", "energy_above_hull_meV_per_atom": 37, "magnetic_order": "none"}, "notes_on_the_results": {"notes": ["By Löwdin's projections, In's p orbital along the axis of Vzz holds 0.40 electrons, and the two across it 0.40 each on average. These counts move charge from anions to cations, so they compare only between sites with like neighbours, and to about 0.03 electron. In our tests an imbalance of under 0.2 electron followed the gradient poorly.", "Where the asymmetry is near 1, Vzz's sign and axis say little."]}, "run_times": {"this_property": ["r²SCAN single point with electric field gradients (10 atoms, 7×7×7 k-mesh): 13 s on 4 vCPUs (Intel Xeon).", "r²SCAN single point (10 atoms, 7×7×7 k-mesh): 8 s on 4 vCPUs (AMD EPYC).", "Together these used 84 vCPU-seconds."]}}